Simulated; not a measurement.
{"formula": "HfCoSb", "space_group": "F-43m", "property": "the elastic constants, and the bulk, shear and Young's moduli, in a hybrid", "method": {"name": "small strains in a hybrid, starting from the crystal as relaxed in B3LYP", "program": "dft", "run_in": "B3LYP", "as_run": ["The DFT code strained the relaxed crystal in B3LYP. Its stresses are corrected for a coarse k-mesh by runs of r²SCAN."], "in_general": "The crystal is strained slightly along each independent direction, in the hybrid that relaxed it and its own magnetic order. Each cell's atoms are relaxed on a coarse k-mesh, and r²SCAN's change of stress on a fine one corrects for that, except in a magnetic or correlated insulator, or where a strain nearly closes r²SCAN's gap. The moduli are Hill's means at 0 K. The DFT code relaxes the crystal and each strained cell's atoms, and gives the stresses. Our own scripts combine them and fit the constants."}, "notes": ["The DFT code strained the relaxed crystal in B3LYP. Its stresses are corrected for a coarse k-mesh by runs of r²SCAN."], "values": {"bulk_modulus_in_GPa": 141, "shear_modulus_in_GPa": 83, "Young's_modulus_in_GPa": 208}, "structure": {"cell": {"a": 6.085}, "sites": [["Hf", "4a", 0, 0, 0], ["Co", "4c", 0.25, 0.25, 0.25], ["Sb", "4b", 0.5, 0.5, 0.5]], "relaxed_in": "B3LYP", "starting_structure": "a calculated one from the Open Quantum Materials Database"}, "notes_on_the_results": {"notes": ["Elastic constants in GPa (atoms relaxed under strains of about 1%): C₁₁ = 273, C₁₂ = 75.8, C₄₄ = 73.8.", "A polycrystal, by Hill's mean: bulk modulus 141 GPa, shear modulus 82.8 GPa, Young's modulus 208 GPa, Poisson's ratio 0.25.", "Held at B3LYP's lattice and not its own, and with its atoms relaxed, r²SCAN gives a bulk modulus of 135 GPa and a shear modulus of 84.8 GPa."]}, "run_times": {"this_calculation": ["r²SCAN relaxation in a fixed cell for the elastic constants, 3 runs (3 atoms, 7×7×7 k-mesh): from 4 s (1 step) to 9 s (4 steps) on 4 vCPUs (AMD EPYC), summing to 22 s.", "B3LYP relaxation in a fixed cell for the elastic constants, 2 runs (3 atoms, 5×5×5 k-mesh, 2 steps): 9 to 12 s each on 16 vCPUs (Intel Xeon).", "r²SCAN single point for the elastic constants, 4 runs (3 atoms): from 4 s (5×5×5 k-mesh) to 6 s (7×7×7 k-mesh) on 4 vCPUs (AMD EPYC), summing to 20 s.", "Together these used 8.4 vCPU-minutes."]}}